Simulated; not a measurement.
{"material": "amorphous Ti₀.₆Ga₀.₄O₁.₃₁N₀.₃₃ on 4H-SiC", "family": "amorphous insulators on GaN and silicon carbide", "design": {"channel": "4H-SiC", "host": "Ti", "guest": "Ga", "share": 0.4, "nitrogen": 0.2}, "what": "one periodic stack of amorphous Ti₀.₆Ga₀.₄O₁.₃₁N₀.₃₃ and 4H-SiC(0001), with two interfaces", "formula": "Ga16Ti24C120H24N16O60Si120", "method": "Quenched from the melt with the learned potential PET-MAD, and partly relaxed in r²SCAN with the channel's inner planes held. The barriers use this stack's line-up, HSE06 edges for the channel, and dielectric-dependent PBE0 edges for the vibrating glass. The channel is two mirrored halves, whose backs are capped with hydrogen and face each other across a gap.", "check_against_measurements": {"summary": "Barriers for holes were compared with 18 photoemission values from three groups, mostly of simple oxides on GaN. A change of insulator within one group's values was 0.63 eV off, against 1.03 eV for predicting no change, but among the metal oxides alone it was hardly better than predicting no change. Barriers for electrons failed the same check (1.6 eV off, no better than no change), and oxynitrides, the interface's own dipole and the other properties are unchecked.", "properties": {"barrier for holes": {"bar": "missed, with an error in a change of 0.63 eV, where 0.5 was allowed and predicting no change gives 1.03", "least_change_taken_as_resolved": "0.65 eV"}}, "failed": {"barrier for electrons": "an error in a change of 1.63 eV, against a bar of 0.50 and 1.60 for predicting no change"}}, "known_limit": "Against 12 measured cases on GaN and SiC, ten of this method's conduction edges were within about 0.8 eV, as often high as low. MgO's was about 3 eV too low, and that of an oxide of Al and Ti 1.5 eV too high. So a change in the barrier for electrons between insulators was no better than predicting none.", "caveats": ["By our own rule, a cell is partly crystallised if its cations' strongest Bragg peak is over half a perfect crystal's. Glassy ones have 0.15 to 0.4 of it, and some lie between.", "The hybrid's gaps of these glasses can miss those of real films by about 2 eV either way. Silica's is 9.9 eV against a measured 8.9 (Afanas'ev and Stesmans, 2000), and MgO's barriers on GaN are 2.3 eV for holes and 0.1 for electrons, against a measured 1.2 and 2.8 (Supardan and colleagues, 2019)."], "quench_ps": 13.8, "partly_crystallised": false, "strongest_bragg_peak_of_the_cations": 0.386, "barriers_ev": {"electrons": -0.141, "holes": 1.05}, "r2scan_gap_at_one_k_point_ev": 1.663, "largest_force_left_ev_angstrom": 0.53, "structure_from_learned_potential": {"lattice_angstrom": [[9.228, 5.328, 0.0], [-9.228, 5.328, 0.0], [0.0, 0.0, 45.295]], "sites_fractional": [["Si", 0.9999, 0.5087, 0.6046], ["Si", 0.1705, 0.8428, 0.6036], ["Si", 0.0017, 0.007, 0.6036], ["Si", 0.167, 0.3471, 0.6065], ["Si", 0.3393, 0.6775, 0.6044], ["Si", 0.3401, 0.1804, 0.6085], ["Si", 0.503, 0.5083, 0.6061], ["Si", 0.6709, 0.8426, 0.6048], ["Si", 0.5046, 0.0101, 0.605], ["Si", 0.6683, 0.342, 0.6052], ["Si", 0.8369, 0.6778, 0.6047], ["Si", 0.8389, 0.1756, 0.6038], ["C", 0.1688, 0.6731, 0.5911], ["C", 0.3371, 0.0113, 0.5922], ["C", 0.1705, 0.1776, 0.5935], ["C", 0.3358, 0.5073, 0.5917], ["C", 0.505, 0.8426, 0.5907], ["C", 0.503, 0.3413, 0.5916], ["C", 0.6691, 0.6747, 0.5916], ["C", 0.8353, 0.0068, 0.5903], ["C", 0.671, 0.1766, 0.5914], ["C", 0.834, 0.5083, 0.5914], ["C", 0.0028, 0.8407, 0.59], ["C", 0.0026, 0.3436, 0.5906], ["Si", 0.1669, 0.6673, 0.5494], ["Si", 0.3341, 0.0026, 0.55], ["Si", 0.1681, 0.1691, 0.5504], ["Si", 0.3335, 0.5007, 0.5499], ["Si", 0.5009, 0.8347, 0.5493], ["Si", 0.5001, 0.3342, 0.5499], ["Si", 0.6668, 0.6678, 0.5496], ["Si", 0.8332, 0.0007, 0.549], ["Si", 0.6672, 0.1684, 0.5496], ["Si", 0.8331, 0.5011, 0.5494], ["Si", 0.0002, 0.8343, 0.5489], ["Si", 0.0008, 0.3353, 0.5492], ["C", 0.1667, 0.5, 0.5357], ["C", 0.3333, 0.8333, 0.5357], ["C", 0.1667, 1.0, 0.5357], ["C", 0.3333, 0.3333, 0.5357], ["C", 0.5, 0.6667, 0.5357], ["C", 0.5, 0.1667, 0.5357], ["C", 0.6667, 0.5, 0.5357], ["C", 0.8333, 0.8333, 0.5357], ["C", 0.6667, 1.0, 0.5357], ["C", 0.8333, 0.3333, 0.5357], ["C", 0.0, 0.6667, 0.5357], ["C", 0.0, 0.1667, 0.5357], ["Si", 0.1667, 0.5, 0.4938], ["Si", 0.3333, 0.8333, 0.4938], ["Si", 0.1667, 1.0, 0.4938], ["Si", 0.3333, 0.3333, 0.4938], ["Si", 0.5, 0.6667, 0.4938], ["Si", 0.5, 0.1667, 0.4938], ["Si", 0.6667, 0.5, 0.4938], ["Si", 0.8333, 0.8333, 0.4938], ["Si", 0.6667, 1.0, 0.4938], ["Si", 0.8333, 0.3333, 0.4938], ["Si", 0.0, 0.6667, 0.4938], ["Si", 0.0, 0.1667, 0.4938], ["C", 0.1667, 0.6667, 0.4799], ["C", 0.3333, 0.0, 0.4799], ["C", 0.1667, 0.1667, 0.4799], ["C", 0.3333, 0.5, 0.4799], ["C", 0.5, 0.8333, 0.4799], ["C", 0.5, 0.3333, 0.4799], ["C", 0.6667, 0.6667, 0.4799], ["C", 0.8333, 0.0, 0.4799], ["C", 0.6667, 0.1667, 0.4799], ["C", 0.8333, 0.5, 0.4799], ["C", 0.0, 0.8333, 0.4799], ["C", 0.0, 0.3333, 0.4799], ["Si", 0.1667, 0.6667, 0.4382], ["Si", 0.3333, 0.0, 0.4382], ["Si", 0.1667, 0.1667, 0.4382], ["Si", 0.3333, 0.5, 0.4382], ["Si", 0.5, 0.8333, 0.4382], ["Si", 0.5, 0.3333, 0.4382], ["Si", 0.6667, 0.6667, 0.4382], ["Si", 0.8333, 0.0, 0.4382], ["Si", 0.6667, 0.1667, 0.4382], ["Si", 0.8333, 0.5, 0.4382], ["Si", 0.0, 0.8333, 0.4382], ["Si", 0.0, 0.3333, 0.4382], ["C", 1.0, 0.5, 0.4245], ["C", 0.1667, 0.8333, 0.4245], ["C", 0.0, 0.0, 0.4245], ["C", 0.1667, 0.3333, 0.4245], ["C", 0.3333, 0.6667, 0.4245], ["C", 0.3333, 0.1667, 0.4245], ["C", 0.5, 0.5, 0.4245], ["C", 0.6667, 0.8333, 0.4245], ["C", 0.5, 1.0, 0.4245], ["C", 0.6667, 0.3333, 0.4245], ["C", 0.8333, 0.6667, 0.4245], ["C", 0.8333, 0.1667, 0.4245], ["Si", 1.0, 0.5, 0.3827], ["Si", 0.1667, 0.8333, 0.3827], ["Si", 0.0, 0.0, 0.3827], ["Si", 0.1667, 0.3333, 0.3827], ["Si", 0.3333, 0.6667, 0.3827], ["Si", 0.3333, 0.1667, 0.3827], ["Si", 0.5, 0.5, 0.3827], ["Si", 0.6667, 0.8333, 0.3827], ["Si", 0.5, 1.0, 0.3827], ["Si", 0.6667, 0.3333, 0.3827], ["Si", 0.8333, 0.6667, 0.3827], ["Si", 0.8333, 0.1667, 0.3827], ["C", 0.1667, 0.6667, 0.3687], ["C", 0.3333, 0.0, 0.3687], ["C", 0.1667, 0.1667, 0.3687], ["C", 0.3333, 0.5, 0.3687], ["C", 0.5, 0.8333, 0.3687], ["C", 0.5, 0.3333, 0.3687], ["C", 0.6667, 0.6667, 0.3687], ["C", 0.8333, 0.0, 0.3687], ["C", 0.6667, 0.1667, 0.3687], ["C", 0.8333, 0.5, 0.3687], ["C", 0.0, 0.8333, 0.3687], ["C", 0.0, 0.3333, 0.3687], ["H", 0.1667, 0.6667, 0.3451], ["H", 0.3333, 0.0, 0.3451], ["H", 0.1667, 0.1667, 0.3451], ["H", 0.3333, 0.5, 0.3451], ["H", 0.5, 0.8333, 0.3451], ["H", 0.5, 0.3333, 0.3451], ["H", 0.6667, 0.6667, 0.3451], ["H", 0.8333, 0.0, 0.3451], ["H", 0.6667, 0.1667, 0.3451], ["H", 0.8333, 0.5, 0.3451], ["H", 0.0, 0.8333, 0.3451], ["H", 0.0, 0.3333, 0.3451], ["Si", 0.9949, 0.4951, 0.9999], ["Si", 0.1582, 0.828, 0.9993], ["Si", 0.9891, 0.9931, 0.0018], ["Si", 0.1561, 0.3252, 0.9985], ["Si", 0.3235, 0.6672, 0.9976], ["Si", 0.3197, 0.1581, 0.9998], ["Si", 0.4936, 0.4972, 0.0072], ["Si", 0.6577, 0.8295, 0.0002], ["Si", 0.4882, 0.9982, 0.9978], ["Si", 0.6625, 0.3317, 0.998], ["Si", 0.8261, 0.6618, 0.0006], ["Si", 0.8264, 0.159, 0.9999], ["C", 0.1596, 0.6632, 0.0139], ["C", 0.3244, 0.9961, 0.0139], ["C", 0.1586, 0.1627, 0.0143], ["C", 0.3255, 0.4978, 0.0116], ["C", 0.4906, 0.8315, 0.0125], ["C", 0.4923, 0.3277, 0.0126], ["C", 0.6603, 0.6632, 0.0148], ["C", 0.8251, 0.9946, 0.0151], ["C", 0.6595, 0.1634, 0.0122], ["C", 0.8276, 0.4956, 0.0135], ["C", 0.9931, 0.8285, 0.0141], ["C", 0.9934, 0.3282, 0.0138], ["Si", 0.1657, 0.6667, 0.0553], ["Si", 0.3316, 0.9988, 0.0554], ["Si", 0.165, 0.1658, 0.0557], ["Si", 0.3314, 0.5001, 0.0556], ["Si", 0.4979, 0.8337, 0.0547], ["Si", 0.499, 0.3317, 0.0558], ["Si", 0.6662, 0.6668, 0.0566], ["Si", 0.8321, 0.9996, 0.056], ["Si", 0.6656, 0.166, 0.0547], ["Si", 0.8329, 0.4989, 0.0553], ["Si", 0.9995, 0.8325, 0.0557], ["Si", 0.9987, 0.3321, 0.0553], ["C", 0.1667, 0.5, 0.0694], ["C", 0.3333, 0.8333, 0.0694], ["C", 0.1667, 1.0, 0.0694], ["C", 0.3333, 0.3333, 0.0694], ["C", 0.5, 0.6667, 0.0694], ["C", 0.5, 0.1667, 0.0694], ["C", 0.6667, 0.5, 0.0694], ["C", 0.8333, 0.8333, 0.0694], ["C", 0.6667, 1.0, 0.0694], ["C", 0.8333, 0.3333, 0.0694], ["C", 0.0, 0.6667, 0.0694], ["C", 0.0, 0.1667, 0.0694], ["Si", 0.1667, 0.5, 0.1112], ["Si", 0.3333, 0.8333, 0.1112], ["Si", 0.1667, 1.0, 0.1112], ["Si", 0.3333, 0.3333, 0.1112], ["Si", 0.5, 0.6667, 0.1112], ["Si", 0.5, 0.1667, 0.1112], ["Si", 0.6667, 0.5, 0.1112], ["Si", 0.8333, 0.8333, 0.1112], ["Si", 0.6667, 1.0, 0.1112], ["Si", 0.8333, 0.3333, 0.1112], ["Si", 0.0, 0.6667, 0.1112], ["Si", 0.0, 0.1667, 0.1112], ["C", 0.1667, 0.6667, 0.1251], ["C", 0.3333, 0.0, 0.1251], ["C", 0.1667, 0.1667, 0.1251], ["C", 0.3333, 0.5, 0.1251], ["C", 0.5, 0.8333, 0.1251], ["C", 0.5, 0.3333, 0.1251], ["C", 0.6667, 0.6667, 0.1251], ["C", 0.8333, 0.0, 0.1251], ["C", 0.6667, 0.1667, 0.1251], ["C", 0.8333, 0.5, 0.1251], ["C", 0.0, 0.8333, 0.1251], ["C", 0.0, 0.3333, 0.1251], ["Si", 0.1667, 0.6667, 0.1668], ["Si", 0.3333, 0.0, 0.1668], ["Si", 0.1667, 0.1667, 0.1668], ["Si", 0.3333, 0.5, 0.1668], ["Si", 0.5, 0.8333, 0.1668], ["Si", 0.5, 0.3333, 0.1668], ["Si", 0.6667, 0.6667, 0.1668], ["Si", 0.8333, 0.0, 0.1668], ["Si", 0.6667, 0.1667, 0.1668], ["Si", 0.8333, 0.5, 0.1668], ["Si", 0.0, 0.8333, 0.1668], ["Si", 0.0, 0.3333, 0.1668], ["C", 1.0, 0.5, 0.1805], ["C", 0.1667, 0.8333, 0.1805], ["C", 0.0, 0.0, 0.1805], ["C", 0.1667, 0.3333, 0.1805], ["C", 0.3333, 0.6667, 0.1805], ["C", 0.3333, 0.1667, 0.1805], ["C", 0.5, 0.5, 0.1805], ["C", 0.6667, 0.8333, 0.1805], ["C", 0.5, 1.0, 0.1805], ["C", 0.6667, 0.3333, 0.1805], ["C", 0.8333, 0.6667, 0.1805], ["C", 0.8333, 0.1667, 0.1805], ["Si", 1.0, 0.5, 0.2224], ["Si", 0.1667, 0.8333, 0.2224], ["Si", 0.0, 0.0, 0.2224], ["Si", 0.1667, 0.3333, 0.2224], ["Si", 0.3333, 0.6667, 0.2224], ["Si", 0.3333, 0.1667, 0.2224], ["Si", 0.5, 0.5, 0.2224], ["Si", 0.6667, 0.8333, 0.2224], ["Si", 0.5, 1.0, 0.2224], ["Si", 0.6667, 0.3333, 0.2224], ["Si", 0.8333, 0.6667, 0.2224], ["Si", 0.8333, 0.1667, 0.2224], ["C", 0.1667, 0.6667, 0.2363], ["C", 0.3333, 0.0, 0.2363], ["C", 0.1667, 0.1667, 0.2363], ["C", 0.3333, 0.5, 0.2363], ["C", 0.5, 0.8333, 0.2363], ["C", 0.5, 0.3333, 0.2363], ["C", 0.6667, 0.6667, 0.2363], ["C", 0.8333, 0.0, 0.2363], ["C", 0.6667, 0.1667, 0.2363], ["C", 0.8333, 0.5, 0.2363], ["C", 0.0, 0.8333, 0.2363], ["C", 0.0, 0.3333, 0.2363], ["H", 0.1667, 0.6667, 0.2599], ["H", 0.3333, 0.0, 0.2599], ["H", 0.1667, 0.1667, 0.2599], ["H", 0.3333, 0.5, 0.2599], ["H", 0.5, 0.8333, 0.2599], ["H", 0.5, 0.3333, 0.2599], ["H", 0.6667, 0.6667, 0.2599], ["H", 0.8333, 0.0, 0.2599], ["H", 0.6667, 0.1667, 0.2599], ["H", 0.8333, 0.5, 0.2599], ["H", 0.0, 0.8333, 0.2599], ["H", 0.0, 0.3333, 0.2599], ["Ga", 0.7843, 0.256, 0.8233], ["Ti", 0.5173, 0.7291, 0.7218], ["O", 0.3511, 0.93, 0.7949], ["Ti", 0.9767, 0.2377, 0.6731], ["O", 0.9109, 0.0527, 0.6882], ["Ti", 0.3271, 0.0087, 0.9344], ["O", 0.2087, 0.5898, 0.7392], ["N", 0.8866, 0.2959, 0.8606], ["Ti", 0.264, 0.4404, 0.7312], ["Ti", 0.2001, 0.1946, 0.7668], ["O", 0.8371, 0.6901, 0.7495], ["N", 0.1561, 0.3407, 0.7654], ["O", 0.8184, 0.8867, 0.7917], ["O", 0.6676, 0.3523, 0.6428], ["O", 0.1716, 0.4435, 0.8309], ["O", 0.5092, 0.5102, 0.6418], ["Ga", 0.9058, 0.7472, 0.9339], ["O", 0.8603, 0.186, 0.6392], ["O", 0.6477, 0.4184, 0.7682], ["O", 0.1589, 0.0168, 0.9155], ["Ga", 0.7848, 0.0414, 0.7872], ["O", 0.1966, 0.6312, 0.7955], ["O", 0.1147, 0.1558, 0.8581], ["O", 0.1498, 0.7942, 0.7448], ["Ti", 0.5257, 0.2504, 0.8675], ["O", 0.6524, 0.0601, 0.8106], ["O", 0.3462, 0.0704, 0.8468], ["O", 0.0876, 0.4795, 0.9118], ["O", 0.972, 0.8268, 0.6885], ["N", 0.2834, 0.8379, 0.9094], ["Ti", 0.8518, 0.875, 0.6668], ["O", 0.9208, 0.4922, 0.7468], ["Ti", 0.7544, 0.126, 0.884], ["Ti", 0.1196, 0.1301, 0.9414], ["Ga", 0.1123, 0.7862, 0.8841], ["N", 0.7014, 0.4027, 0.8864], ["N", 0.6591, 0.8279, 0.9636], ["O", 0.4644, 0.3671, 0.8465], ["O", 0.122, 0.0357, 0.797], ["O", 0.8557, 0.2856, 0.69], ["Ga", 0.5065, 0.3658, 0.6643], ["O", 0.6534, 0.3414, 0.9628], ["O", 0.1569, 0.8379, 0.6395], ["O", 0.9818, 0.992, 0.6394], ["O", 0.8066, 0.6554, 0.9656], ["Ti", 0.2855, 0.783, 0.7692], ["N", 0.1423, 0.3072, 0.9609], ["Ga", 0.1655, 0.0348, 0.8367], ["O", 0.6118, 0.2682, 0.8264], ["Ti", 0.0716, 0.623, 0.7252], ["O", 0.8055, 0.2689, 0.9166], ["N", 0.0351, 0.6144, 0.8566], ["O", 0.3018, 0.271, 0.7305], ["O", 0.8508, 0.6966, 0.6413], ["Ti", 0.1482, 0.6479, 0.936], ["O", 0.0182, 0.014, 0.7457], ["O", 0.8443, 0.8544, 0.9138], ["Ti", 0.7511, 0.6214, 0.7132], ["Ti", 0.9929, 0.3075, 0.937], ["Ti", 0.5525, 0.3901, 0.8118], ["O", 0.9386, 0.2038, 0.8077], ["O", 0.8312, 0.1481, 0.9638], ["Ti", 0.4994, 0.3097, 0.7396], ["O", 0.5165, 0.0134, 0.6405], ["O", 0.9842, 0.7285, 0.7964], ["N", 0.9853, 0.1484, 0.9152], ["N", 0.3514, 0.69, 0.642], ["N", 0.5819, 0.4299, 0.7038], ["N", 0.0204, 0.8671, 0.859], ["O", 0.36, 0.2051, 0.6444], ["O", 0.9877, 0.5161, 0.6415], ["O", 0.4571, 0.5702, 0.7452], ["Ga", 0.8229, 0.4035, 0.6675], ["O", 0.4631, 0.8364, 0.7504], ["Ga", 0.9226, 0.6859, 0.8358], ["O", 0.3897, 0.2801, 0.7831], ["O", 0.8775, 0.5626, 0.6924], ["Ga", 0.6507, 0.3047, 0.9244], ["Ga", 0.209, 0.6346, 0.8378], ["O", 0.9802, 0.9861, 0.9653], ["Ti", 0.2333, 0.552, 0.6689], ["N", 0.7121, 0.7783, 0.7066], ["Ga", 0.4563, 0.8919, 0.8872], ["Ti", 0.9626, 0.9966, 0.8836], ["Ti", 0.9079, 0.465, 0.8865], ["Ga", 0.0771, 0.4177, 0.7926], ["O", 0.5379, 0.9028, 0.6981], ["N", 0.5795, 0.0877, 0.8683], ["O", 0.0025, 0.4885, 0.9638], ["Ti", 0.7649, 0.959, 0.9381], ["O", 0.6777, 0.8494, 0.6421], ["O", 0.1533, 0.8216, 0.9628], ["N", 0.3836, 0.8051, 0.849], ["O", 0.7387, 0.5582, 0.8177], ["O", 0.2963, 0.1428, 0.9637], ["Ti", 0.8424, 0.5396, 0.7776], ["Ga", 0.5823, 0.0272, 0.7322], ["Ti", 0.4597, 0.986, 0.8298], ["O", 0.1341, 0.3725, 0.6974], ["O", 0.4601, 0.169, 0.9117], ["Ti", 0.9608, 0.8733, 0.7759], ["O", 0.8993, 0.422, 0.8001], ["N", 0.9846, 0.6536, 0.9145], ["Ti", 0.0227, 0.7189, 0.6653], ["N", 0.7599, 0.0633, 0.7471], ["O", 0.1486, 0.6616, 0.6853], ["O", 0.4606, 0.0068, 0.9622], ["O", 0.2975, 0.6636, 0.962], ["O", 0.154, 0.3704, 0.6427], ["Ga", 0.8468, 0.9802, 0.7262], ["O", 0.6291, 0.9476, 0.9102], ["Ga", 0.5106, 0.8607, 0.6591], ["O", 0.8223, 0.0067, 0.8654], ["O", 0.3828, 0.6009, 0.6949], ["O", 0.509, 0.1499, 0.7334], ["Ga", 0.037, 0.2654, 0.8456]]}, "structure_after_r2scan": {"lattice_angstrom": [[9.228, 5.328, 0.0], [-9.228, 5.328, 0.0], [0.0, 0.0, 45.295]], "sites_fractional": [["Si", 0.9969, 0.5045, 0.606], ["Si", 0.1716, 0.8373, 0.6037], ["Si", 0.004, 0.0045, 0.6031], ["Si", 0.1675, 0.3426, 0.6059], ["Si", 0.3411, 0.6736, 0.6046], ["Si", 0.3387, 0.173, 0.6072], ["Si", 0.5029, 0.5015, 0.6062], ["Si", 0.6735, 0.8386, 0.605], ["Si", 0.5056, 0.0056, 0.6056], ["Si", 0.6702, 0.3377, 0.6044], ["Si", 0.8387, 0.6752, 0.6049], ["Si", 0.8394, 0.1703, 0.6042], ["C", 0.1688, 0.6676, 0.5916], ["C", 0.3377, 0.0056, 0.592], ["C", 0.1712, 0.1745, 0.5927], ["C", 0.3369, 0.5036, 0.5917], ["C", 0.5066, 0.8394, 0.5909], ["C", 0.5035, 0.3362, 0.5912], ["C", 0.6695, 0.6701, 0.592], ["C", 0.8367, 0.0034, 0.5902], ["C", 0.6717, 0.1716, 0.5915], ["C", 0.8344, 0.506, 0.5913], ["C", 0.0049, 0.8379, 0.5902], ["C", 0.0019, 0.3403, 0.5913], ["Si", 0.1667, 0.666, 0.5497], ["Si", 0.3342, 0.0014, 0.5499], ["Si", 0.1679, 0.1686, 0.5501], ["Si", 0.3337, 0.5002, 0.5498], ["Si", 0.5012, 0.8343, 0.5495], ["Si", 0.5004, 0.3335, 0.5497], ["Si", 0.6669, 0.6669, 0.5498], ["Si", 0.8332, 0.0002, 0.5491], ["Si", 0.6673, 0.1674, 0.5497], ["Si", 0.8334, 0.501, 0.5495], ["Si", 0.0005, 0.8338, 0.549], ["Si", 0.0005, 0.335, 0.5496], ["C", 0.1667, 0.5, 0.5357], ["C", 0.3333, 0.8333, 0.5357], ["C", 0.1667, 1.0, 0.5357], ["C", 0.3333, 0.3333, 0.5357], ["C", 0.5, 0.6667, 0.5357], ["C", 0.5, 0.1667, 0.5357], ["C", 0.6667, 0.5, 0.5357], ["C", 0.8333, 0.8333, 0.5357], ["C", 0.6667, 1.0, 0.5357], ["C", 0.8333, 0.3333, 0.5357], ["C", 0.0, 0.6667, 0.5357], ["C", 0.0, 0.1667, 0.5357], ["Si", 0.1667, 0.5, 0.4938], ["Si", 0.3333, 0.8333, 0.4938], ["Si", 0.1667, 1.0, 0.4938], ["Si", 0.3333, 0.3333, 0.4938], ["Si", 0.5, 0.6667, 0.4938], ["Si", 0.5, 0.1667, 0.4938], ["Si", 0.6667, 0.5, 0.4938], ["Si", 0.8333, 0.8333, 0.4938], ["Si", 0.6667, 1.0, 0.4938], ["Si", 0.8333, 0.3333, 0.4938], ["Si", 0.0, 0.6667, 0.4938], ["Si", 0.0, 0.1667, 0.4938], ["C", 0.1667, 0.6667, 0.4799], ["C", 0.3333, 0.0, 0.4799], ["C", 0.1667, 0.1667, 0.4799], ["C", 0.3333, 0.5, 0.4799], ["C", 0.5, 0.8333, 0.4799], ["C", 0.5, 0.3333, 0.4799], ["C", 0.6667, 0.6667, 0.4799], ["C", 0.8333, 0.0, 0.4799], ["C", 0.6667, 0.1667, 0.4799], ["C", 0.8333, 0.5, 0.4799], ["C", 0.0, 0.8333, 0.4799], ["C", 0.0, 0.3333, 0.4799], ["Si", 0.1667, 0.6667, 0.4382], ["Si", 0.3333, 0.0, 0.4382], ["Si", 0.1667, 0.1667, 0.4382], ["Si", 0.3333, 0.5, 0.4382], ["Si", 0.5, 0.8333, 0.4382], ["Si", 0.5, 0.3333, 0.4382], ["Si", 0.6667, 0.6667, 0.4382], ["Si", 0.8333, 0.0, 0.4382], ["Si", 0.6667, 0.1667, 0.4382], ["Si", 0.8333, 0.5, 0.4382], ["Si", 0.0, 0.8333, 0.4382], ["Si", 0.0, 0.3333, 0.4382], ["C", 1.0, 0.5, 0.4245], ["C", 0.1667, 0.8333, 0.4245], ["C", 0.0, 0.0, 0.4245], ["C", 0.1667, 0.3333, 0.4245], ["C", 0.3333, 0.6667, 0.4245], ["C", 0.3333, 0.1667, 0.4245], ["C", 0.5, 0.5, 0.4245], ["C", 0.6667, 0.8333, 0.4245], ["C", 0.5, 1.0, 0.4245], ["C", 0.6667, 0.3333, 0.4245], ["C", 0.8333, 0.6667, 0.4245], ["C", 0.8333, 0.1667, 0.4245], ["Si", 1.0, 0.5, 0.3827], ["Si", 0.1667, 0.8333, 0.3827], ["Si", 0.0, 0.0, 0.3827], ["Si", 0.1667, 0.3333, 0.3827], ["Si", 0.3333, 0.6667, 0.3827], ["Si", 0.3333, 0.1667, 0.3827], ["Si", 0.5, 0.5, 0.3827], ["Si", 0.6667, 0.8333, 0.3827], ["Si", 0.5, 1.0, 0.3827], ["Si", 0.6667, 0.3333, 0.3827], ["Si", 0.8333, 0.6667, 0.3827], ["Si", 0.8333, 0.1667, 0.3827], ["C", 0.1667, 0.6667, 0.3687], ["C", 0.3333, 0.0, 0.3687], ["C", 0.1667, 0.1667, 0.3687], ["C", 0.3333, 0.5, 0.3687], ["C", 0.5, 0.8333, 0.3687], ["C", 0.5, 0.3333, 0.3687], ["C", 0.6667, 0.6667, 0.3687], ["C", 0.8333, 0.0, 0.3687], ["C", 0.6667, 0.1667, 0.3687], ["C", 0.8333, 0.5, 0.3687], ["C", 0.0, 0.8333, 0.3687], ["C", 0.0, 0.3333, 0.3687], ["H", 0.1667, 0.6667, 0.3451], ["H", 0.3333, 0.0, 0.3451], ["H", 0.1667, 0.1667, 0.3451], ["H", 0.3333, 0.5, 0.3451], ["H", 0.5, 0.8333, 0.3451], ["H", 0.5, 0.3333, 0.3451], ["H", 0.6667, 0.6667, 0.3451], ["H", 0.8333, 0.0, 0.3451], ["H", 0.6667, 0.1667, 0.3451], ["H", 0.8333, 0.5, 0.3451], ["H", 0.0, 0.8333, 0.3451], ["H", 0.0, 0.3333, 0.3451], ["Si", 0.9989, 0.4937, 0.9997], ["Si", 0.1592, 0.8265, 0.999], ["Si", 0.9934, 0.9928, 0.0022], ["Si", 0.1617, 0.3241, 0.9989], ["Si", 0.3282, 0.6664, 0.9983], ["Si", 0.3251, 0.1574, 0.9997], ["Si", 0.4973, 0.4966, 0.0068], ["Si", 0.6618, 0.8282, 0.0003], ["Si", 0.492, 0.9965, 0.9979], ["Si", 0.6669, 0.3305, 0.9976], ["Si", 0.8297, 0.6602, 0.0003], ["Si", 0.8303, 0.1576, 0.9997], ["C", 0.1626, 0.6628, 0.0137], ["C", 0.3272, 0.994, 0.0136], ["C", 0.1632, 0.1613, 0.0145], ["C", 0.3291, 0.4971, 0.0123], ["C", 0.495, 0.8309, 0.0128], ["C", 0.4965, 0.3274, 0.0123], ["C", 0.6638, 0.6618, 0.0147], ["C", 0.8287, 0.994, 0.0152], ["C", 0.663, 0.1622, 0.0119], ["C", 0.8313, 0.4942, 0.0133], ["C", 0.9955, 0.8275, 0.0143], ["C", 0.997, 0.3271, 0.0136], ["Si", 0.166, 0.6667, 0.0552], ["Si", 0.3316, 0.9982, 0.0551], ["Si", 0.1656, 0.1654, 0.0557], ["Si", 0.3321, 0.4998, 0.0557], ["Si", 0.4987, 0.8337, 0.0548], ["Si", 0.4997, 0.3319, 0.0557], ["Si", 0.6667, 0.6664, 0.0564], ["Si", 0.8324, 0.9994, 0.056], ["Si", 0.6663, 0.1659, 0.0545], ["Si", 0.8335, 0.4986, 0.0551], ["Si", 0.9998, 0.8321, 0.0557], ["Si", 0.9991, 0.3318, 0.0552], ["C", 0.1667, 0.5, 0.0694], ["C", 0.3333, 0.8333, 0.0694], ["C", 0.1667, 1.0, 0.0694], ["C", 0.3333, 0.3333, 0.0694], ["C", 0.5, 0.6667, 0.0694], ["C", 0.5, 0.1667, 0.0694], ["C", 0.6667, 0.5, 0.0694], ["C", 0.8333, 0.8333, 0.0694], ["C", 0.6667, 1.0, 0.0694], ["C", 0.8333, 0.3333, 0.0694], ["C", 0.0, 0.6667, 0.0694], ["C", 0.0, 0.1667, 0.0694], ["Si", 0.1667, 0.5, 0.1112], ["Si", 0.3333, 0.8333, 0.1112], ["Si", 0.1667, 1.0, 0.1112], ["Si", 0.3333, 0.3333, 0.1112], ["Si", 0.5, 0.6667, 0.1112], ["Si", 0.5, 0.1667, 0.1112], ["Si", 0.6667, 0.5, 0.1112], ["Si", 0.8333, 0.8333, 0.1112], ["Si", 0.6667, 1.0, 0.1112], ["Si", 0.8333, 0.3333, 0.1112], ["Si", 0.0, 0.6667, 0.1112], ["Si", 0.0, 0.1667, 0.1112], ["C", 0.1667, 0.6667, 0.1251], ["C", 0.3333, 0.0, 0.1251], ["C", 0.1667, 0.1667, 0.1251], ["C", 0.3333, 0.5, 0.1251], ["C", 0.5, 0.8333, 0.1251], ["C", 0.5, 0.3333, 0.1251], ["C", 0.6667, 0.6667, 0.1251], ["C", 0.8333, 0.0, 0.1251], ["C", 0.6667, 0.1667, 0.1251], ["C", 0.8333, 0.5, 0.1251], ["C", 0.0, 0.8333, 0.1251], ["C", 0.0, 0.3333, 0.1251], ["Si", 0.1667, 0.6667, 0.1668], ["Si", 0.3333, 0.0, 0.1668], ["Si", 0.1667, 0.1667, 0.1668], ["Si", 0.3333, 0.5, 0.1668], ["Si", 0.5, 0.8333, 0.1668], ["Si", 0.5, 0.3333, 0.1668], ["Si", 0.6667, 0.6667, 0.1668], ["Si", 0.8333, 0.0, 0.1668], ["Si", 0.6667, 0.1667, 0.1668], ["Si", 0.8333, 0.5, 0.1668], ["Si", 0.0, 0.8333, 0.1668], ["Si", 0.0, 0.3333, 0.1668], ["C", 1.0, 0.5, 0.1805], ["C", 0.1667, 0.8333, 0.1805], ["C", 0.0, 0.0, 0.1805], ["C", 0.1667, 0.3333, 0.1805], ["C", 0.3333, 0.6667, 0.1805], ["C", 0.3333, 0.1667, 0.1805], ["C", 0.5, 0.5, 0.1805], ["C", 0.6667, 0.8333, 0.1805], ["C", 0.5, 1.0, 0.1805], ["C", 0.6667, 0.3333, 0.1805], ["C", 0.8333, 0.6667, 0.1805], ["C", 0.8333, 0.1667, 0.1805], ["Si", 1.0, 0.5, 0.2224], ["Si", 0.1667, 0.8333, 0.2224], ["Si", 0.0, 0.0, 0.2224], ["Si", 0.1667, 0.3333, 0.2224], ["Si", 0.3333, 0.6667, 0.2224], ["Si", 0.3333, 0.1667, 0.2224], ["Si", 0.5, 0.5, 0.2224], ["Si", 0.6667, 0.8333, 0.2224], ["Si", 0.5, 1.0, 0.2224], ["Si", 0.6667, 0.3333, 0.2224], ["Si", 0.8333, 0.6667, 0.2224], ["Si", 0.8333, 0.1667, 0.2224], ["C", 0.1667, 0.6667, 0.2363], ["C", 0.3333, 0.0, 0.2363], ["C", 0.1667, 0.1667, 0.2363], ["C", 0.3333, 0.5, 0.2363], ["C", 0.5, 0.8333, 0.2363], ["C", 0.5, 0.3333, 0.2363], ["C", 0.6667, 0.6667, 0.2363], ["C", 0.8333, 0.0, 0.2363], ["C", 0.6667, 0.1667, 0.2363], ["C", 0.8333, 0.5, 0.2363], ["C", 0.0, 0.8333, 0.2363], ["C", 0.0, 0.3333, 0.2363], ["H", 0.1667, 0.6667, 0.2599], ["H", 0.3333, 0.0, 0.2599], ["H", 0.1667, 0.1667, 0.2599], ["H", 0.3333, 0.5, 0.2599], ["H", 0.5, 0.8333, 0.2599], ["H", 0.5, 0.3333, 0.2599], ["H", 0.6667, 0.6667, 0.2599], ["H", 0.8333, 0.0, 0.2599], ["H", 0.6667, 0.1667, 0.2599], ["H", 0.8333, 0.5, 0.2599], ["H", 0.0, 0.8333, 0.2599], ["H", 0.0, 0.3333, 0.2599], ["Ga", 0.8262, 0.2515, 0.8223], ["Ti", 0.5496, 0.714, 0.7208], ["O", 0.4024, 0.9236, 0.7954], ["Ti", 0.975, 0.2314, 0.6728], ["O", 0.9199, 0.0481, 0.6882], ["Ti", 0.346, 0.0107, 0.9328], ["O", 0.2864, 0.5884, 0.7396], ["N", 0.9204, 0.2883, 0.8606], ["Ti", 0.2986, 0.4136, 0.7267], ["Ti", 0.2423, 0.1841, 0.7661], ["O", 0.8836, 0.6923, 0.7506], ["N", 0.2054, 0.3344, 0.7646], ["O", 0.8608, 0.8798, 0.793], ["O", 0.6676, 0.3422, 0.6415], ["O", 0.2089, 0.4328, 0.8316], ["O", 0.5015, 0.4916, 0.642], ["Ga", 0.9524, 0.7528, 0.9372], ["O", 0.8609, 0.1734, 0.6398], ["O", 0.7001, 0.4271, 0.7578], ["O", 0.1789, 0.0177, 0.9152], ["Ga", 0.826, 0.0334, 0.7877], ["O", 0.2438, 0.6211, 0.7957], ["O", 0.1483, 0.1458, 0.8597], ["O", 0.2234, 0.7933, 0.745], ["Ti", 0.5597, 0.2421, 0.8658], ["O", 0.6958, 0.0518, 0.8121], ["O", 0.382, 0.0605, 0.8468], ["O", 0.1073, 0.4711, 0.912], ["O", 0.0149, 0.8463, 0.685], ["N", 0.3073, 0.8377, 0.9094], ["Ti", 0.8761, 0.8681, 0.6661], ["O", 0.9848, 0.5014, 0.7458], ["Ti", 0.7895, 0.1201, 0.8845], ["Ti", 0.1361, 0.1302, 0.9417], ["Ga", 0.1405, 0.7745, 0.8832], ["N", 0.7297, 0.3976, 0.885], ["N", 0.6688, 0.8227, 0.9637], ["O", 0.4992, 0.3586, 0.8434], ["O", 0.1663, 0.0334, 0.7974], ["O", 0.8695, 0.2945, 0.6904], ["Ga", 0.5042, 0.3414, 0.6619], ["O", 0.6619, 0.3368, 0.9622], ["O", 0.1633, 0.823, 0.6396], ["O", 0.9939, 0.9962, 0.6389], ["O", 0.8213, 0.6557, 0.9651], ["Ti", 0.3481, 0.7748, 0.7706], ["N", 0.1546, 0.3036, 0.9613], ["Ga", 0.201, 0.0283, 0.8373], ["O", 0.6507, 0.2606, 0.8255], ["Ti", 0.145, 0.6211, 0.7264], ["O", 0.825, 0.267, 0.9163], ["N", 0.0692, 0.6044, 0.856], ["O", 0.3344, 0.2501, 0.7289], ["O", 0.8576, 0.6988, 0.6417], ["Ti", 0.159, 0.6326, 0.9359], ["O", 0.0597, 0.0063, 0.7459], ["O", 0.8797, 0.8511, 0.9153], ["Ti", 0.7375, 0.5886, 0.7217], ["Ti", 0.0028, 0.2968, 0.9373], ["Ti", 0.5882, 0.3789, 0.8097], ["O", 0.9825, 0.1965, 0.808], ["O", 0.8415, 0.1433, 0.9637], ["Ti", 0.5355, 0.2831, 0.7358], ["O", 0.5177, 0.0051, 0.6413], ["O", 0.0325, 0.7231, 0.7956], ["N", 0.003, 0.1474, 0.915], ["N", 0.3632, 0.6847, 0.6424], ["N", 0.6041, 0.3766, 0.6988], ["N", 0.0503, 0.8566, 0.8581], ["O", 0.353, 0.1868, 0.643], ["O", 0.974, 0.5104, 0.6426], ["O", 0.5372, 0.545, 0.7365], ["Ga", 0.7967, 0.3995, 0.6732], ["O", 0.5281, 0.8218, 0.7533], ["Ga", 0.9602, 0.6753, 0.8339], ["O", 0.4411, 0.2737, 0.7806], ["O", 0.8732, 0.5744, 0.694], ["Ga", 0.6724, 0.3055, 0.9238], ["Ga", 0.2459, 0.6233, 0.8381], ["O", 0.9906, 0.9881, 0.9655], ["Ti", 0.2606, 0.5388, 0.6682], ["N", 0.7461, 0.7686, 0.7094], ["Ga", 0.4846, 0.8869, 0.8885], ["Ti", 0.9921, 0.9801, 0.8838], ["Ti", 0.9347, 0.4592, 0.8861], ["Ga", 0.1192, 0.4051, 0.7923], ["O", 0.5609, 0.8832, 0.6987], ["N", 0.6123, 0.0818, 0.8691], ["O", 0.0122, 0.4861, 0.9635], ["Ti", 0.7881, 0.948, 0.9391], ["O", 0.6858, 0.845, 0.6421], ["O", 0.1454, 0.8165, 0.9621], ["N", 0.4178, 0.7952, 0.8502], ["O", 0.7791, 0.5457, 0.8134], ["O", 0.3085, 0.1432, 0.9635], ["Ti", 0.8884, 0.539, 0.7749], ["Ga", 0.6297, 0.014, 0.7326], ["Ti", 0.4997, 0.9756, 0.8308], ["O", 0.1537, 0.355, 0.699], ["O", 0.484, 0.1677, 0.9104], ["Ti", 0.0018, 0.8674, 0.7764], ["O", 0.9402, 0.4122, 0.7978], ["N", 0.0062, 0.6462, 0.9135], ["Ti", 0.0317, 0.7047, 0.6661], ["N", 0.8109, 0.0654, 0.7477], ["O", 0.16, 0.6366, 0.6854], ["O", 0.467, 0.0016, 0.9622], ["O", 0.308, 0.663, 0.9627], ["O", 0.1572, 0.3646, 0.6428], ["Ga", 0.8881, 0.9727, 0.7263], ["O", 0.6599, 0.9409, 0.91], ["Ga", 0.5257, 0.8577, 0.659], ["O", 0.8553, 0.9984, 0.8661], ["O", 0.4096, 0.5763, 0.6933], ["O", 0.5392, 0.1188, 0.7353], ["Ga", 0.0725, 0.2562, 0.8465]]}, "definitions": "The barrier for holes is the channel's valence edge less the insulator's, and that for electrons is the insulator's conduction edge less the channel's. By our own rule, the glass's valence edge passes over one filled level for every 20 anions, which in oxides usually puts it 0.2 to 0.7 eV under the highest, and with nitrogen can put it further. Its conduction edge passes over up to as many empty levels that are spread over fewer than ten atoms.", "run_times": ["r²SCAN and HSE06 on the channel's crystal (8 atoms): 8 s on 16 vCPUs (Intel Xeon).", "melt, quench and vibrations of the glass with PET-MAD, 6 runs (113 atoms): 3,117 to 3,287 s each on 4 vCPUs (AMD EPYC).", "r²SCAN relaxation of the glass in the DFT code, 6 runs (113 atoms): 217 to 838 s each on 16 vCPUs (AMD EPYC, Intel Xeon).", "levels of the glass in the DFT code, once with HSE06 and twice with dielectric-dependent PBE0, 6 runs (113 atoms): 338 to 875 s each on 16 vCPUs (AMD EPYC, Intel Xeon).", "melt and quench of the insulator on the channel with PET-MAD, 10 runs (284 atoms): 947 to 1,923 s each on 16 vCPUs (AMD EPYC).", "r²SCAN relaxation of the stack in the DFT code, 10 runs (380 atoms): 244 to 618 s each on 16 vCPUs (Intel Xeon)."]}